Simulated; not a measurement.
{"formula": "RbErGeBr6", "space_group": "P312", "property": "band gap", "method": {"name": "HSE06, without phonons or spin–orbit coupling", "program": "our DFT code"}, "notes": ["HSE06's band edges were sought on its k-mesh, at points where the ground state's bands lie at or near their edges, and where its own levels pointed to a narrower gap. So a place that symmetry doesn't fix is usually taken from those bands, and is only rough.", "Real 4f levels can lie within the gap, and absorb light below it.", "Coordinates of k are in the reciprocal axes of the conventional cell.", "The remaining notes are on the crystal's structure and ground state.", "Er is calculated as trivalent, with its 4f electrons held in the core, so their moment and levels are left out. Its PAW file is pslibrary's, regenerated with an added f projector that was set by agreement with VASP."], "values": {"band_gap_eV": 4.38, "gap_type": "direct", "valence_top_at": "near k = (0.67, −0.33, 0.25)", "conduction_bottom_at": "near k = (0.67, −0.33, 0.25)", "least_direct_gap_eV": 4.38}, "structure": {"cell": {"a": 7.218, "c": 7.196}, "sites": [["Rb", "1a", 0, 0, 0], ["Er", "1d", "1/3", "2/3", 0.5], ["Ge", "1f", "2/3", "1/3", 0.5], ["Br", "6l", 0.0035, 0.3768, 0.2767]], "relaxed_in": "r²SCAN+rVV10", "starting_structure": "a calculated one from the Alexandria database"}, "ground_state": {"method": "r²SCAN+rVV10", "program": "our DFT code", "energy_above_hull_meV_per_atom": 27, "band_gap_eV": 3.8, "magnetic_order_without_4f_moments": "none"}, "notes_on_the_results": {"on_the_method": {"known_error": "In our tests on ten ionic halides to which it gave 4 to 6 eV, HSE06 was 1.1 to 2.6 eV narrower than the measured band gap."}}, "run_times": {"this_property": ["Our DFT code, HSE06 single point with band energies (9 atoms, 3×3×3 k-mesh, bands at 6 k-points): 2.2 min on 16 vCPUs (Intel Xeon)."]}}